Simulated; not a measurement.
{"formula": "Y2Ag5F12", "space_group": "C2/m", "property": "magnetic ordering temperature, exchange couplings and magnons", "method": {"name": "r²SCAN fit to collinear orders' energies, with a classical Monte Carlo", "program": "The DFT code and UppASD 6.0.2", "known_error": "Our tests had too few crystals with such spins to give its error."}, "notes": ["These values belong to the calculated collinear order, which may well not be the real one, and another order would have others.", "The couplings are from the energies of collinear orders, with the relaxed crystal held. 10 runs were made, in cells of up to 38 atoms. The k-meshes have 30 to 45 points.", "The Curie–Weiss temperature is much rougher than an ordering temperature, and can have the wrong sign where couplings compete.", "A coupling's neighbours are the number of such pairs that an atom of its first site has, on average.", "With the same couplings, quantum spins S would have mean-field and Curie–Weiss temperatures (S + 1)/S times as large as these classical ones.", "An element's sites are numbered as they come in the structure.", "The remaining notes are on the crystal's structure and ground state.", "r²SCAN can choose the wrong magnetic order, or give one to a crystal that really has none."], "caution": "Some of these results are doubtful; see the notes after them.", "structure": {"cell": {"a": 10.252, "b": 6.998, "c": 8.342, "beta": 89.07}, "sites": [["Ag", "2a", 0, 0, 0], ["Ag", "4i", 0.2629, 0, 0.8428], ["Ag", "4i", 0.2975, 0, 0.1685], ["Y", "4h", 0, 0.2449, 0.5], ["F", "4i", 0.105, 0, 0.3979], ["F", "4i", 0.4021, 0, 0.6023], ["F", "8j", 0.126, 0.2191, 0.0837], ["F", "8j", 0.1352, 0.2292, 0.6928]], "relaxed_in": "r²SCAN", "starting_structure": "a calculated one from the Alexandria database"}, "values": {"neel_temperature_K": null, "mean_field_temperature_K": 29, "curie_weiss_temperature_K": -23, "model_keeps_the_order": null, "magnon_bandwidth_meV": null, "mean_spins_with_what_they_induce_μB": {"Ag1": 1.0}, "chief_couplings": [{"pair": "Ag1–Ag1", "distance_Å": 6.21, "neighbours": 4, "spins": "half opposed", "J_meV": 0.42}, {"pair": "Ag1–Ag1", "distance_Å": 7.0, "neighbours": 2, "spins": "opposed", "J_meV": -3.81}]}, "ground_state": {"method": "r²SCAN", "program": "dft", "energy_above_hull_meV_per_atom": 125, "magnetic_order": "antiferromagnetic"}, "notes_on_the_results": {"notes": ["They are fitted to E = −Σ J e·e over pairs of unit vectors, so a positive J favours parallel spins. There are 3 couplings, out to 8.3 Å, which take in those of longer bonds. Of the couplings, 1 is too small to tell from none, and taken as none. The fit misses the energies by 0.03 meV per spin, where those energies span 8.5 meV per spin. Divalent silver is like divalent copper, for which KCuF₃ came out over four times too warm, and it has hardly been tested here.", "All of one atom's couplings add up to: Ag1 +7.62 meV. In such a sum each counts as positive where it favours this order. In the model, parallel spins lie 6.8 meV per spin above this order, with the structure held.", "Cooled in UppASD, the model ends in a spiral or canted state, 0.02 meV per spin below this order. That gain is 0.6% of the cooled state's energy. In that state the Ag1–Ag1 pairs at 6.21 Å that are opposed in this order have a mean cosine of −0.09, and the Ag1–Ag1 pairs at 6.21 Å that are parallel in this order have a mean cosine of +0.17. The gain is under twice what the fit misses its own energies by, so it doesn't show which state is really lower.", "In a classical Monte Carlo (UppASD) the cooled state orders at 1.9 K, against 29 K in mean field. Since that state isn't the collinear order that was calculated, only the mean-field figure, which is nearly the same for both, is given as a value. In two directions or three the order has next to no stiffness against a slow twist, since its couplings are weak there, or cancel. The Monte Carlo's figure then rests on what little holds the order together, and on the shape of the sample that was simulated, so it isn't given as a value. Whether and where the real crystal orders would also depend on quantum fluctuations and on the anisotropy, which is left out.", "The remaining notes are on the crystal's structure and ground state.", "Without a U, the gap in r²SCAN of a compound with moments on an open d shell can be several times too narrow."]}, "run_times": {"this_property": ["r²SCAN single point, 10 runs (38 atoms, spin-polarised): from 13 s (30 k-points) to 39 s (45 k-points) on 16 vCPUs (AMD EPYC), summing to 4.2 min.", "UppASD, classical Heisenberg Monte Carlo temperature scan with the model's ground state and spin waves (2 spins and 6 couplings per cell, supercells of some thousands of spins): 26 s on 16 vCPUs (AMD EPYC).", "Together these used 75 vCPU-minutes."]}}